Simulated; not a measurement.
{"fragment": "AlH(Me-amd)", "formula": "AlC4H10N2", "abbreviations": {"Me-amd": "N,N'-dimethylacetamidinate, C4H9N2"}, "face": "Rh(111)", "about": "Part of a network of reactions for the thermal atomic layer deposition of Rh on itself. The slab was cut from the crystal at rev-vdW-DF2's lattice (a = 3.811 Å), and is 6.6 Å thick, with its lowest 50% of atoms held. In rev-vdW-DF2's tests of this slab with Cl, CO and an adatom, a finer k-mesh than the energies' moved an energy of adsorption by up to 0.01 eV (0.6%), a wider cell (where the site was the same) by 0.04 eV (2.1%), and more held layers by 0.06 eV (3.0%), where the percentages are of those energies' mean size. The clean slab has no moment in rev-vdW-DF2, but r²SCAN+rVV10 has a magnetic state that is 3 meV an atom lower, which isn't used.", "method": "Plane-wave PAW DFT. rev-vdW-DF2 made the structures and vibrations, from starts that learned potentials proposed, and r²SCAN+rVV10, optB88-vdW and RPBE are single points on those structures. optB88-vdW is close kin to rev-vdW-DF2, so their agreement shows little, and RPBE has no dispersion, so it binds large fragments too weakly. A star marks what is adsorbed. Each fragment is alone in its cell on a clean face, where a film that grows is crowded and rough. Energies are electronic, with no zero-point energy unless they say so. The slab is Rh64, with its lowest 32 atoms held, in a cell of 1.01 nm² by 25 Å, with a dipole correction. Its k-mesh is 2×2 shifted for structures and 3×3 shifted for energies, which are extrapolated from a Gaussian smearing of 0.2 eV. Each energy had a search for lower electronic states. rev-vdW-DF2's also tested for a magnet, and the other methods have spin only where it found one. Free molecules and solids were relaxed in rev-vdW-DF2 too, in cells and meshes of their own, and each method has one cutoff for them and the slab. Atoms count as bonded within 1.22 times the sum of their covalent radii plus 0.1 Å, and hollows of different stacking aren't told apart. Wavenumbers are with the slab held still, so by the reduced mass the stretch of a bond to one of its atoms is too low, by up to about half where that atom is much the lighter.", "search": "The learned potential PET-MAD relaxed 112 starts, which were made by docking it at random sites. It then tried 96 changes to the lowest. Another learned potential relaxed 144 more starts. DFT relaxed 5 of the proposed structures.", "known_errors": ["Against 9 binding energies of H, O and small molecules on Ru, Rh and Ir, derived from measurements, the mean absolute error was 0.33 eV (29% of the mean size) in rev-vdW-DF2, 0.49 (43%) in r²SCAN+rVV10, 0.33 (29%) in optB88-vdW and 0.29 (25%) in RPBE. In rev-vdW-DF2, all of them were too strong. RPBE's error is mostly that of NH₃ and two alkanes, which it binds too weakly or not at all. In rev-vdW-DF2, 7 differences between them of over 0.2 eV (0.61 on average) were 25% off, and 100% had the right sign. So rev-vdW-DF2 missed our pass mark (0.2 eV and 25%, with differences under 50% off and 85% right in sign). Trends between faces are barely tested. No measured case had a halogen, a precursor or a large ligand, or was on Mo or a compound.", "In all 26 whole reactions that were checked against tabulated enthalpies (of metal halides, carbonyls and RuO₄), all four methods put the way from the gaseous precursor to the film too far uphill, by a mean 1.6 to 1.9 eV a molecule (47% to 57% of the mean size). Their spread doesn't show this error, and how it's shared among the steps is unknown.", "A random 75 early fragments were searched again, about three times as hard and from another seed. In rev-vdW-DF2 that found a state over 0.1 eV lower (3% of a mean formation energy) in 6 of them, by at most 0.8 eV. The larger ones among them had had about 50 to 65 starts on PET-MAD, where later ones have 112."], "first_starts_that_became_something_else_on_PET-MAD": {"Al(Me-amd)* + H*": 49}, "formation_energy_eV": {"reaction": "Al(solid) + 4 CH4(g) + 2 NH3(g) → AlH(Me-amd)* + 6 H2(g)", "rev-vdW-DF2": 0.83, "r²SCAN+rVV10": 1.09, "optB88-vdW": 0.6, "RPBE": 2.68, "range": "2.08 eV, 160% of their mean size (0.49 eV without RPBE)", "signs": "agree"}, "in_rev-vdW-DF2": {"bonded": "Al to 3 Rh; H to 1 Rh", "bonds_to_the_slab_Å": {"Al1–Rh(s)": [2.43, 2.54, 2.54], "H17–Rh(s)": [1.62]}, "own_bonds_Å": {"Al1–N6": 1.93, "C2–N6": 1.45, "Al1–C7": 2.34, "N6–C7": 1.34, "C7–C8": 1.49, "Al1–N12": 1.93, "C7–N12": 1.34, "N12–C13": 1.45, "Al1–H17": 1.99}, "bader_charge_e": 1.09, "bader_charges_e": {"Al1": 2.18, "C2": 0.37, "N6": -1.36, "C7": 0.97, "C8": 0.02, "N12": -1.36, "C13": 0.37}, "work_function_eV": {"clean": 5.43, "with_it": 3.85}, "d_band_centre_of_the_bonded_atoms_when_clean_eV": -1.77, "largest_move_of_a_slab_atom_Å": 0.15, "wavenumbers_cm-1": "22 29 48 50 83 96 99 115 138 163 195 227 261 275 314 327 506 557 580 584 621 798 931 1008 1062 1086 1106 1126 1137 1252 1347 1380 1400 1415 1427 1437 1440 1442 1445 1495 1500 1798 2898 2901 2947 2947 2949 2994 2995 3017 3052", "poses_and_their_eV_above_it_on_the_structures_mesh": [["Al to 3 Rh; H to 1 Rh", 0.0], ["Al to 3 Rh; H to 1 Rh", 0.03], ["Al to 3 Rh; N to 1 Rh (×2); C to 1 Rh", 0.34]], "structure_Å": "Al1 0.00 0.00 1.97; C2 0.55 2.51 3.87; H3 -0.31 3.19 3.93; H4 1.23 2.91 3.10; H5 1.09 2.53 4.83; N6 0.17 1.17 3.50; C7 -0.69 0.40 4.17; C8 -1.36 0.77 5.45; H9 -0.74 1.47 6.03; H10 -1.58 -0.11 6.06; H11 -2.31 1.27 5.23; N12 -0.92 -0.74 3.50; C13 -1.89 -1.75 3.87; H14 -2.91 -1.35 3.93; H15 -1.89 -2.53 3.10; H16 -1.63 -2.22 4.84; H17 1.71 -0.98 1.72; Rh(s) -1.42 -0.78 0.02; Rh(s) 1.38 -0.79 0.14; Rh(s) -0.03 1.62 0.02"}, "run_times": ["a search for a fragment's poses with the learned potential PET-MAD (81 atoms): 973 s on 16 vCPUs (Intel Xeon).", "relaxations with a learned potential, and not DFT (81 atoms): 25 s on one shared H100.", "rev-vdW-DF2 relaxation of a slab, 6 runs (64 to 81 atoms): 27 to 598 s each on 16 vCPUs (AMD EPYC, Intel Xeon).", "rev-vdW-DF2 single point on a slab, with a search for lower electronic states, 3 runs (64 to 81 atoms): 18 to 382 s each on 16 vCPUs (AMD EPYC).", "r²SCAN+rVV10 single point on a slab, with a search for lower electronic states, 2 runs (64 to 81 atoms): 101 to 204 s each on 16 vCPUs (AMD EPYC).", "optB88-vdW single point on a slab, with a search for lower electronic states, 2 runs (64 to 81 atoms): 40 to 76 s each on 16 vCPUs (AMD EPYC, Intel Xeon).", "RPBE single point on a slab, with a search for lower electronic states, 2 runs (64 to 81 atoms): 29 to 41 s each on 16 vCPUs (AMD EPYC).", "rev-vdW-DF2 force constants of an adsorbate by finite differences in the DFT code, 3 runs (81 atoms): 682 to 710 s each on 16 vCPUs (AMD EPYC, Intel Xeon)."]}